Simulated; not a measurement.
{"formula": "SeI3", "space_group": "C2/m", "property": "effective masses", "method": {"name": "r²SCAN+rVV10 without spin–orbit coupling or phonons, as the bare bands' conductivity masses, averaged over each edge's carriers at 300 K", "program": "The DFT code and BoltzTraP2 26.3.1", "known_error": "In our tests against HSE06 with spin–orbit coupling, r²SCAN's mean masses were 8% off for the electrons of 12 semiconductors and 13% off for the holes of nine, which were mostly too light."}, "notes": ["A carrier's mass is the harmonic mean over directions.", "The distance to the next band is the least at one k-point, among the states within 0.1 eV of the edge.", "Spin–orbit coupling on its heavy atoms can change the masses markedly.", "Coordinates of k are in the reciprocal axes of the conventional cell.", "The remaining notes are on the crystal's structure and ground state.", "The gap of a halide in r²SCAN+rVV10 is typically 25 to 35% too narrow, by our tests."], "values": {"electron_mass_mₑ": 0.95, "electron_masses_by_direction_mₑ": {"along b": 0.49, "at 28° from [10−1]": 1.4, "at 30° from [101]": 2.5}, "electron_density_of_states_mass_mₑ": 1.6, "effective_density_of_conduction_states_at_300_K_per_cm3": 5.3e+19, "conduction_bottom_at": "near k = (0.4, 0, −0.09)", "distance_to_the_next_conduction_band_eV": 0.2, "hole_mass_mₑ": 0.47, "hole_masses_by_direction_mₑ": {"along b": 0.19, "at 11° from c": 0.94, "at 11° from the normal to the bc plane": 7.4}, "hole_density_of_states_mass_mₑ": 1.7, "effective_density_of_valence_states_at_300_K_per_cm3": 5.7e+19, "valence_top_at": "zone-boundary point k = (0.5, 0.5, −0.5)", "distance_to_the_next_valence_band_eV": 0.08}, "structure": {"cell": {"a": 15.546, "b": 9.288, "c": 4.525, "beta": 98.89}, "sites": [["Se", "4i", 0.0757, 0, 0.1029], ["I", "4i", 0.3093, 0, 0.4537], ["I", "8j", 0.1228, 0.2368, 0.8212]], "relaxed_in": "r²SCAN+rVV10", "starting_structure": "a calculated one from the Open Quantum Materials Database"}, "ground_state": {"method": "r²SCAN+rVV10", "program": "dft", "energy_above_hull_meV_per_atom": 0, "magnetic_order": "none"}, "notes_on_the_results": {"notes": ["The remaining notes are on the crystal's structure and ground state.", "The crystal's relaxation began in space group Cm with 8 atoms in the primitive cell, and ended within 0.03 Å of the higher symmetry of space group C2/m."]}, "run_times": {"this_property": ["r²SCAN+rVV10 single point with band energies, 6 runs (8 atoms, 36 k-points): from 11 s (bands at 51 k-points) to 36 s (bands at 320 k-points) on 16 vCPUs, summing to 2.1 min.", "r²SCAN+rVV10 single point with band energies (8 atoms, 36 k-points, bands at 1 k-point): 16 s on 4 vCPUs (Intel Xeon).", "BoltzTraP2, band interpolation and Boltzmann transport (8 atoms, 5 bands, 772 irreducible k-points): 38 s on 4 vCPUs (AMD EPYC).", "Together these used 38 vCPU-minutes."]}}